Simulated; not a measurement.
{"formula": "Sc2HfZrN4", "space_group": "P2/m", "property": "optical response and colour of a metal", "method": {"name": "r²SCAN", "program": "dft", "known_error": "In our tests on 21 metals, its reflectance near 633 nm missed the measured one by 4 percentage points in the median, but by 19 to 28 in copper, TiN and AuAl₂, and in an earlier test by 38 in VN."}, "notes": ["The spectrum is that of independent particles, without local fields or spin–orbit coupling. The free electrons' damping isn't calculated, but taken as 0.1 eV. The transitions between bands are smeared by 0.1 eV, and their lifetimes, which would smooth peaks and dips, are left out.", "A reflectance is a flat surface's at normal incidence, and the colour is that of its mirror reflection in daylight. They and ε are means over polarisations. The film is free-standing and has that mean ε, and the sunlight is AM1.5G. The sphere is far smaller than the wavelength, and a value for a range is a mean over photon energy. The dip is the lowest clear local minimum from 390 to 750 nm, and its place is only rough.", "The lowest plasmon is taken as the first energy at which ε₁ rises through zero with an ε₂ under 2, or under 5 if that zero is sharp. The strongest peak of energy loss can lie far higher."], "values": {"unscreened_plasma_energy_of_free_electrons_eV": 6.54, "least_unscreened_plasma_energy_over_polarisations_eV": 6.39, "polarisation_of_plasmon_and_onset": "none, as they are those of the mean ε", "lowest_plasmon_eV": 2.45, "interband_onset_eV": null, "width_of_clear_window_above_plasmon_eV": 0.43, "reflectance_percent": {"450 nm": 6, "550 nm": 71, "633 nm": 87, "650 nm": 88}, "permittivity_at_633_nm": {"ε1": -5.0, "ε2": 0.96}, "dip_in_reflectance": {"wavelength_nm": 480, "reflectance_percent": 1}, "interband_ε2": {"0.5 eV": 1.6, "0.75 eV": 1.9, "1 eV": 1.8, "1.25 eV": 1.2, "1.5 eV": 0.82, "2 eV": 0.37, "3 eV": 1.9, "5 eV": 5.1}, "plasmonic_quality_−ε1/ε2_at_633_nm": 5.2, "colour_CIELAB": {"L*": 84, "a*": 6, "b*": 88, "C*": 89}, "sunlight_absorbed_by_an_opaque_piece_percent": 27, "daylight_through_a_10_nm_film_percent": 90, "width_of_hyperbolic_range_eV": 0.0, "absorption_of_a_small_sphere_in_water_um2_per_um3": {"400 to 700 nm": 43, "700 to 1350 nm": 3.0}, "mean_interband_ε2_from_800_to_2500_nm": 1.5}, "structure": {"cell": {"a": 5.545, "b": 3.199, "c": 5.543, "beta": 109.47}, "sites": [["Sc", "1a", 0, 0, 0], ["Sc", "1e", 0.5, 0.5, 0], ["Hf", "1f", 0, 0.5, 0.5], ["Zr", "1g", 0.5, 0, 0.5], ["N", "2m", 0.2457, 0, 0.7465], ["N", "2n", 0.2471, 0.5, 0.2513]], "relaxed_in": "r²SCAN", "starting_structure": "a calculated one from the Alexandria database"}, "ground_state": {"method": "r²SCAN", "program": "dft", "energy_above_hull_meV_per_atom": 10, "magnetic_order": "none"}, "notes_on_the_results": {"notes": ["The free electrons' plasma energy is 6.54 eV (6.6 nearly perpendicular to the bc plane, 6.6 along b and 6.4 at 5° from c). With the transitions between bands, the lowest plasmon lies at 2.45 eV, where the mean ε₁ rises through zero and ε₂, with the free electrons' part, is 0.50.", "Up to 8 eV, the mean ε₂ of the transitions between bands has a local peak of 2.0 at 0.9 eV. It is already over 1 at 0.3 eV, the lowest energy that is looked at, so no onset is given. But it falls under 1 higher up. Counting only energies below 5 eV, it stays there longest from 1.38 eV, and that stretch ends at 2.87 eV. It stays under 1 from the plasmon up to 2.87 eV, which is a clear window of 0.43 eV.", "At 633 nm, depending on the polarisation, the reflectance runs from 83 to 89%, a contrast of 6 points.", "Between 0.5 and 5 eV, a small sphere of it in water absorbs with its most prominent peak at 2.08 eV, where its cross-section for each volume is 287 μm² per μm³ and ε is −3.6 + 0.65i. The sphere's plasmon needs ε₁ near −3.5 and a small ε₂."]}, "run_times": {"this_property": ["r²SCAN single point with independent-particle optics (8 atoms, 686 k-points, 92 bands, k·p interpolation between the k-points): 1.8 min on 4 vCPUs (AMD EPYC)."]}}